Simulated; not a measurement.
{"formula": "Ca11MgSb9", "space_group": "Iba2", "property": "relaxed structure and formation energy", "method": {"name": "r²SCAN+rVV10", "program": "dft"}, "notes": ["A learned potential took the relaxation's first steps, and DFT finished it. No distortion of lower symmetry was looked for, except any that an order of spins or orbitals brings, so the crystal may be unstable against one.", "The values with spin–orbit coupling rest on a further run, with no atom moved. All the others leave it out.", "The hull is built from a list of measured and predicted phases of these elements, in the same method. Most of those were relaxed by a learned potential and then loosely by DFT, which in a few left the potential's cell as it was.", "The states at the Fermi level are averaged over about 0.1 eV.", "A label such as Ca1 counts that element's sites, in the structure's order.", "The formation energy is relative to fcc Ca, hcp Mg and rhombohedral Sb.", "Our list of phases has no other structure of this formula, so none was compared."], "structure": {"cell": {"a": 11.815, "b": 12.458, "c": 16.741}, "sites": [["Ca", "4a", 0, 0, 0], ["Ca", "8c", 0.0748, 0.2777, 0.0145], ["Ca", "8c", 0.0888, 0.2739, 0.3355], ["Ca", "8c", 0.1642, 0.18, 0.6758], ["Ca", "8c", 0.1841, 0.4445, 0.545], ["Ca", "8c", 0.1847, 0.442, 0.8031], ["Mg", "4a", 0, 0, 0.2799], ["Sb", "4b", 0, 0.5, 0.4233], ["Sb", "8c", 0.0367, 0.3892, 0.1769], ["Sb", "8c", 0.1315, 0.1213, 0.1701], ["Sb", "8c", 0.1506, 0.1414, 0.8632], ["Sb", "8c", 0.1745, 0.1747, 0.4936]], "relaxed_in": "r²SCAN+rVV10", "before_relaxation": {"source": "a guess, made by putting other elements into another crystal's structure, and relaxing or resizing it with learned potentials", "space_group": "Iba2", "cell": {"a": 11.873, "b": 12.594, "c": 16.758}, "sites": [["Ca", "4a", 0, 0, 0], ["Ca", "8c", 0.0772, 0.2769, 0.0149], ["Ca", "8c", 0.0893, 0.2735, 0.334], ["Ca", "8c", 0.1616, 0.1767, 0.6751], ["Ca", "8c", 0.1848, 0.4442, 0.5437], ["Ca", "8c", 0.1861, 0.4451, 0.8022], ["Mg", "4a", 0, 0, 0.2796], ["Sb", "4b", 0, 0.5, 0.4229], ["Sb", "8c", 0.0362, 0.3917, 0.1764], ["Sb", "8c", 0.1337, 0.1195, 0.1702], ["Sb", "8c", 0.1487, 0.1414, 0.8621], ["Sb", "8c", 0.1722, 0.176, 0.4932]]}}, "values": {"formation_energy_eV_per_atom": -1.173, "energy_above_hull_meV_per_atom": 0, "cohesive_energy_eV_per_atom": 3.62, "band_gap_eV": 0.0, "states_at_fermi_level_per_eV_per_atom": 0.21, "unenhanced_sommerfeld_coefficient_mJ_per_K2_per_mol_of_atoms": 0.49, "density_g_per_cm3": 4.21, "volume_Å3_per_atom": 29.33, "magnetic_order": "none", "formation_energy_with_spin_orbit_eV_per_atom": -1.174, "band_gap_with_spin_orbit_eV": 0.0, "states_at_fermi_level_with_spin_orbit_per_eV_per_atom": 0.21, "dimensions_of_bonding": 3, "is_polar": true, "nearest_neighbours_Å": {"Mg–Sb": 2.84, "Sb–Sb": 2.89, "Ca–Sb": 3.0}, "neighbours": {"Ca1": "6 Sb (2 at 3.00, 2 at 3.39 and 2 at 3.58 Å, the nearest two 176° apart), 4 Ca (2 at 3.58 and 2 at 3.87 Å) and 1 Mg at 3.68 Å", "Ca2": "6 Sb at 3.04 to 3.32 Å and 4 Ca (1 at 3.57, 1 at 3.58 and 2 at 3.73 Å)", "Ca3": "6 Sb at 3.08 to 3.40 Å, 5 Ca at 3.57 to 4.00 Å and 1 Mg at 3.69 Å", "Ca4": "7 Sb at 3.05 to 3.77 Å, 1 Mg at 3.44 Å and 7 Ca at 3.90 to 4.13 Å", "Ca5": "7 Sb at 3.06 to 3.77 Å and 6 Ca at 3.73 to 4.08 Å", "Ca6": "7 Sb (5 at 3.06 to 3.46 and 2 at 3.88 to 3.90 Å), 4 Ca at 3.76 to 3.90 Å and 1 Mg at 3.81 Å", "Mg": "4 Sb (2 at 2.84 and 2 at 2.87 Å) and 5 Ca (2 at 3.44, 1 at 3.68 and 2 at 3.69 Å)", "Sb1": "8 Ca (4 at 3.06, 2 at 3.28 and 2 at 3.35 Å)", "Sb2": "1 Sb at 2.89 Å and 8 Ca at 3.08 to 3.64 Å [1 more Sb at 3.52 Å]", "Sb3 and Sb4": "1 Mg at 2.84 to 2.87 Å, 8 Ca at 3.13 to 3.90 Å and 1 Sb at 3.52 to 3.78 Å", "Sb5": "8 Ca at 3.00 to 3.88 Å and 1 Sb at 3.78 Å"}, "lowest_mixture_of_other_formulas": [{"formula": "Ca5Sb4", "space_group": "Cmce", "share_of_atoms": 0.429, "formation_energy_eV_per_atom": -1.19, "structure_is_by_analogy": true}, {"formula": "Ca4Sb3", "space_group": "Pbam", "share_of_atoms": 0.333, "formation_energy_eV_per_atom": -1.21, "structure_is_by_analogy": true}, {"formula": "Ca2MgSb2", "space_group": "Cmc2_1", "share_of_atoms": 0.238, "formation_energy_eV_per_atom": -1.065, "structure_is_from": "OQMD"}], "energy_above_that_mixture_meV_per_atom": -6}, "notes_on_the_results": {"notes": ["The relaxed crystal is itself among the listed phases, one built by analogy with a form of Ca₁₁InSb₉.", "No moments survive from a start with parallel spins.", "Its Fermi level lies about 0.3 eV below a gap of about 1.2 eV, with 2 holes between them for every 42 atoms."], "on_the_method": {"known_error": "On compounds with a large volume per atom in our tests, it missed measured formation enthalpies by 0.06 eV per atom and volumes by 1.7% on average. Its competing phases and elements may have used any of our builds. Put on one zero, their energies agreed within 0.13 meV per atom in nine of ten, but about one magnetic run in fifty ended in another state."}}, "run_times": {"relaxation_and_ground_state": ["The learned potential PET-MAD, first guess at the structure, which DFT may not use (42 atoms): 10 s on 4 vCPUs (AMD EPYC).", "r²SCAN+rVV10 single point, 4 runs (42 atoms): from 14 s (3×3×3 k-mesh, light settings) to 75 s (3×3×3 k-mesh, spin-polarised, light settings) on 16 vCPUs, summing to 3.0 min.", "r²SCAN+rVV10 relaxation (42 atoms, 45 k-points, 5 steps): 1.9 min on 16 vCPUs (Intel Xeon).", "r²SCAN+rVV10 single point with band energies (42 atoms, 48 k-points, bands at 54 k-points): 3.0 min on 16 vCPUs (Intel Xeon).", "r²SCAN+rVV10 single point with density of states (42 atoms, 16 k-points, 128-point k-mesh for the density of states): 86 s on 16 vCPUs (Intel Xeon).", "r²SCAN+rVV10+SOC single point with density of states (42 atoms, 16 k-points, 128-point k-mesh for the density of states): 6.1 min on 16 vCPUs (Intel Xeon).", "Together these used 4.1 vCPU-hours."]}}